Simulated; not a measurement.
{"formula": "Ba4CaZr5O15", "space_group": "P4/m", "property": "electric field gradients and quadrupole couplings", "method": {"name": "r²SCAN", "program": "dft", "known_error": "In our tests on 74 crystals, 83 quadrupole couplings of various elements lay typically 10% from the measured ones, and within 25% four times in five, though small ones can be far off."}, "notes": ["The gradients are for atoms at rest. Vzz is the tensor's principal value of largest size. A coupling is the size of eQVzz/h, for the isotope's tabulated quadrupole moment Q (Stone, IAEA, INDC(NDS)-0833, 2021). A site's number counts its element's sites in the structure's order.", "The remaining notes are on the crystal's structure and ground state.", "The gap in r²SCAN is typically 20 to 30% too narrow, by our tests."], "caution": "The crystal's structure or ground state is in some doubt; see the notes after the results.", "structure": {"cell": {"a": 9.359, "c": 4.188}, "sites": [["Ba", "4j", 0.1992, 0.3987, 0], ["Ca", "1a", 0, 0, 0], ["Zr", "1d", 0.5, 0.5, 0.5], ["Zr", "4k", 0.0988, 0.7034, 0.5], ["O", "1c", 0.5, 0.5, 0], ["O", "2f", 0, 0.5, 0.5], ["O", "4j", 0.0969, 0.7086, 0], ["O", "4k", 0.0977, 0.1955, 0.5], ["O", "4k", 0.3007, 0.6035, 0.5]], "relaxed_in": "r²SCAN", "starting_structure": "a calculated one from the Materials Project"}, "values": {"sites": {"Ba": {"Vzz_1e21_V_per_m2": 1.12, "asymmetry": 0.65, "isotope": "137Ba", "quadrupole_coupling_size_MHz": 6.4, "highest_NQR_line_MHz": 3.42}, "Ca": {"Vzz_1e21_V_per_m2": 0.191, "asymmetry": 0.0, "isotope": "43Ca", "quadrupole_coupling_size_MHz": 0.188, "highest_NQR_line_MHz": 0.04}, "Zr1": {"Vzz_1e21_V_per_m2": -0.55, "asymmetry": 0.0, "isotope": "91Zr", "quadrupole_coupling_size_MHz": 2.35, "highest_NQR_line_MHz": 0.705}, "Zr2": {"Vzz_1e21_V_per_m2": -1.04, "asymmetry": 0.26, "isotope": "91Zr", "quadrupole_coupling_size_MHz": 4.44, "highest_NQR_line_MHz": 1.32}, "O1": {"Vzz_1e21_V_per_m2": -1.27, "asymmetry": 0.0, "Vzz_axis": "along c (towards a neighbouring Zr)", "isotope": "17O", "quadrupole_coupling_size_MHz": 0.787, "highest_NQR_line_MHz": 0.236}, "O2": {"Vzz_1e21_V_per_m2": -1.27, "asymmetry": 0.23, "Vzz_axis": "at right angles to c (towards a neighbouring Zr)", "isotope": "17O", "quadrupole_coupling_size_MHz": 0.787, "highest_NQR_line_MHz": 0.234}, "O3": {"Vzz_1e21_V_per_m2": -1.58, "asymmetry": 0.62, "Vzz_axis": "along c (towards a neighbouring Zr)", "isotope": "17O", "quadrupole_coupling_size_MHz": 0.976, "highest_NQR_line_MHz": 0.275}, "O4": {"Vzz_1e21_V_per_m2": -1.88, "asymmetry": 0.16, "Vzz_axis": "at right angles to c (towards a neighbouring Zr)", "isotope": "17O", "quadrupole_coupling_size_MHz": 1.17, "highest_NQR_line_MHz": 0.348}, "O5": {"Vzz_1e21_V_per_m2": -1.24, "asymmetry": 0.16, "Vzz_axis": "at right angles to c (towards a neighbouring Zr)", "isotope": "17O", "quadrupole_coupling_size_MHz": 0.766, "highest_NQR_line_MHz": 0.229}}}, "ground_state": {"method": "r²SCAN", "program": "dft", "energy_above_hull_meV_per_atom": 40, "magnetic_order": "none"}, "notes_on_the_results": {"notes": ["By Löwdin's projections, O1's p orbital along the axis of Vzz holds 1.66 electrons, and the two across it 1.67 each on average; O3's p orbital along the axis of Vzz holds 1.66 electrons, and the two across it 1.67 each on average; O4's p orbital along the axis of Vzz holds 1.66 electrons, and the two across it 1.68 each on average. These counts move charge from anions to cations, so they compare only between sites with like neighbours, and to about 0.03 electron. In our tests an imbalance of under 0.2 electron followed the gradient poorly.", "The remaining notes are on the crystal's structure and ground state.", "Another structure of this formula, one from the Materials Project in space group I-42m, lies 11 meV per atom below the crystal."]}, "run_times": {"this_property": ["r²SCAN single point with electric field gradients (25 atoms, 108 k-points): 8 s on 16 vCPUs (AMD EPYC).", "r²SCAN single point (25 atoms, 108 k-points): 11 s on 16 vCPUs (AMD EPYC).", "Together these used 5.1 vCPU-minutes."]}}